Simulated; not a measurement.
{"formula": "La2AgSb", "space_group": "P4/mmm", "property": "magnetic ground state among collinear orders", "method": {"name": "r²SCAN+rVV10", "program": "dft", "known_error": "On metals with no moment on V to Ni or in an f shell in our tests, it told rightly whether a magnet has a net moment or is an antiferromagnet in 4 of 7, gave moments to 7 of 18 that have no magnetic order, and made weak magnets' moments several times too large. Its competing phases and elements may have used any of our builds. Put on one zero, their energies agreed within 0.13 meV per atom in nine of ten, but about one magnetic run in fifty ended in another state."}, "notes": ["The moments are spins alone, and a site's is that within a sphere whose radius is about 0.4 of its atom's shortest bond.", "The values with spin–orbit coupling rest on a further run, with no atom moved and the spins started along c. All the others leave it out."], "caution": "Some of these results are doubtful; see the notes after them.", "values": {"magnetic_order": "ferromagnetic", "kind_of_order_is_decided_in_this_method": false, "net_moment_μB_per_formula_unit": 0.85, "magnetisation_T": 0.086, "site_moments_μB": {"La": 0.22}, "spin_polarisation_at_fermi_level_percent": -1, "with_spin_orbit": {"sizes_of_spin_moments_μB": {"La": 0.21}, "net_spin_moment_μB_per_formula_unit": 0.83}, "without_it_on_the_same_k_points": {"sizes_of_spin_moments_μB": {"La": 0.21}, "net_spin_moment_μB_per_formula_unit": 0.83}, "list_of_orders": [{"order": "parallel spins", "energy_meV_per_magnetic_atom": 0}, {"order": "spins opposed in all of the La–La pairs at 4.10 Å", "energy_meV_per_magnetic_atom": 1.1}, {"order": "no moments", "energy_meV_per_magnetic_atom": 5.8}]}, "structure": {"cell": {"a": 5.294, "c": 4.111}, "sites": [["La", "2e", 0, 0.5, 0.5], ["Ag", "1a", 0, 0, 0], ["Sb", "1c", 0.5, 0.5, 0]], "relaxed_in": "r²SCAN+rVV10", "starting_structure": "a calculated one from the Alexandria database"}, "ground_state": {"method": "r²SCAN+rVV10", "program": "dft", "energy_above_hull_meV_per_atom": 111}, "notes_on_the_results": {"notes": ["By their coarse meshes of k-points, the list's energies can be several meV off.", "The polarisation is averaged over about 0.1 eV, and is negative since it favours the minority spin.", "The magnetic order is undecided, since the lowest states are too close to rank with confidence. One of them has opposed spins and no net moment, and the values are for another. DFT often gives a metal weak moments that the real one lacks, so this one's may not be real.", "This is the lowest state found from seven collinear starts. The list's distances and energies, per La, are from rougher runs with fewer k-points, on the structure relaxed from parallel spins. With the full k-points, and relaxed only where that promised a gain, the best other state lies 1.9 meV per La higher."]}}